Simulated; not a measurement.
{"formula": "PrCu3Fe4O12", "space_group": "Im-3", "property": "surface energy and band edges", "of": {"face": "(1 1 0)", "terminations": ["2 O, with O at 0.11 Å beneath it as cut", "2 O, with O at 0.87 Å beneath it as cut"]}, "method": {"name": "r²SCAN+U (U = 2.5 eV on Fe) on a slab, with HSE06 for the band edges that are marked so", "program": "our DFT code"}, "notes": ["The cut breaks 10.3 Fe–O (2.01 Å), 7.7 Pr–O (2.62 Å) and 2.6 Cu–O (1.86 Å) bonds per nm², for the two new faces together.", "The slab's two sides differ, so its energy and stress are their means, and any pair of numbers is in the order of the terminations.", "With a U, the d or f electrons at a face may have several states, and no other was sought.", "The slab is bare and stoichiometric. A learned potential (PET-OMat) chose its cut and starting positions, from which r²SCAN+U relaxed it, with its middle held.", "The remaining notes are on the crystal's structure and ground state.", "The measured crystal that matches it was made under high pressure, and may be only metastable at normal pressure.", "Pr is calculated as trivalent, with its 4f electrons held in the core, so their moment and levels are left out. Its PAW file is pslibrary's, regenerated with an added f projector that was set by agreement with VASP.", "Pr's filled 4f level can really lie above the anions' bands, and narrow the gap greatly.", "In our tests on oxides, the gap in r²SCAN with a U missed measured ones by 0.5 eV on average, and was about as often too wide as too narrow.", "r²SCAN+U can choose the wrong magnetic order, or give one to a crystal that really has none."], "caution": "Some of these results are doubtful; see the notes after them.", "values": {"mean_surface_energy_J_per_m2": null, "ionisation_energy_eV": null, "electron_affinity_eV": null}, "structure": {"cell": {"a": 7.412}, "sites": [["Pr", "2a", 0, 0, 0], ["Cu", "6b", 0, 0.5, 0.5], ["Fe", "8c", 0.25, 0.25, 0.25], ["O", "24g", 0, 0.1667, 0.312]], "relaxed_in": "r²SCAN+U (U = 2.5 eV on Fe)", "starting_structure": "a measured one from the Crystallography Open Database", "slab": {"atoms": 120, "thickness_A": 15.7, "surface_cell": {"a": 7.41, "b": 10.48, "gamma": 90.0}}}, "ground_state": {"method": "r²SCAN+U", "program": "our DFT code", "energy_above_hull_meV_per_atom": 0, "magnetic_order_without_4f_moments": "antiferromagnetic"}, "notes_on_the_results": {"notes": ["The slab, or the cell that it's set against, may not have kept the crystal's state of spins and orbitals, since the slab has under a quarter of that cell's gap. So its figures are unreliable, and none is given as a value."], "on_the_method": {"known_error": "None applies, since it gives no value."}}, "run_times": {"this_property": ["The learned potential PET-OMat, first guess at the structure, which DFT may not use (40 atoms): 14 s on 4 vCPUs (AMD EPYC).", "The learned potential PET-OMat, screening and relaxations of candidate slabs, 7 runs: from 9 s (at most 96 atoms) to 4.2 min (at most 196 atoms, 1 face) on 16 vCPUs, summing to 16 min.", "Our DFT code, r²SCAN+U single point, 14 runs (spin-polarised): from 58 s (80 atoms, 6 k-points, cell with vacuum) to 21 min (240 atoms, 4 k-points, cell with vacuum) on 16 vCPUs, summing to 2.3 h.", "Our DFT code, r²SCAN+U single point, 4 runs (40 atoms, spin-polarised): from 59 s (30 k-points) to 1.8 min (24 k-points) on 4 vCPUs, summing to 5.2 min.", "Our DFT code, r²SCAN+U single point, 4 runs (30 k-points, spin-polarised, cell with vacuum): from 12 min (160 atoms) to 96 min (240 atoms) on 32 vCPUs, summing to 3.3 h.", "Our DFT code, r²SCAN+U relaxation in a fixed cell, 5 runs (spin-polarised, cell with vacuum): from 3.0 min (80 atoms, 6 k-points, 7 steps) to 26 min (160 atoms, 4 k-points, 25 steps) on 16 vCPUs (AMD EPYC), summing to 59 min.", "Our DFT code, r²SCAN+U relaxation in a fixed cell, 4 runs (12 k-points, spin-polarised, cell with vacuum): from 13 min (160 atoms, 6 steps) to 40 min (240 atoms, 10 steps) on 32 vCPUs, summing to 97 min.", "Our DFT code, r²SCAN+U single point with band energies (120 atoms, 48 k-points, bands at 14 k-points, spin-polarised, cell with vacuum): 17 min on 16 vCPUs (AMD EPYC).", "Our DFT code, r²SCAN+U single point with band energies (40 atoms, 3×3×3 k-mesh, bands at 1 k-point, spin-polarised): 34 s on 4 vCPUs (Intel Xeon).", "Our DFT code, r²SCAN+U single point with band energies, 2 runs (240 atoms, 30 k-points, bands at 14 k-points, spin-polarised, cell with vacuum): 71 to 93 min each on 32 vCPUs (Intel Xeon).", "Our DFT code, HSE06 single point with band energies (40 atoms, 3×3×3 k-mesh, bands at 2 k-points, spin-polarised): 4.2 min on 32 vCPUs (AMD EPYC).", "Our DFT code, HSE06 single point, with its SCF unconverged (80 atoms, 6 k-points, spin-polarised, cell with vacuum): 15 min on 32 vCPUs (AMD EPYC).", "Our DFT code, HSE06 single point (80 atoms, 6 k-points, spin-polarised, cell with vacuum): 2.9 h on 32 vCPUs (AMD EPYC).", "Together these used 409 vCPU-hours.", "These runs were for 5 cuts of its faces together."]}}